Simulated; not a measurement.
{"material": "HfC on SiGe(001)", "family": "metallic compounds on silicon and germanium", "design": {"semiconductor": "SiGe", "face": "(001)", "contact": "HfC"}, "name": "HfC on SiGe(001)", "semiconductor": "SiGe", "semiconductor_face": "(001)", "contact": "HfC", "contact_structure": "rock salt", "contact_space_group": "Fm-3m", "spin": "none, so any magnetic order is left out", "terminating_element": null, "segregated_element": null, "method": "Periodic cells of alternating semiconductor and contact, each with two interfaces and its own orientation of the contact, which takes the strain. The learned potential PET-MAD chose each cell's endings and arrangement. Our DFT code then relaxed all but the semiconductor's middle in r²SCAN (PAW, 480 eV). A barrier joins r²SCAN's Fermi level to the bulk's HSE06 band edges through the electrostatic potential in that middle, with spin–orbit coupling in the valence edge. It and the interface energy are means of the cell's two interfaces. The interface energy is against the bulk semiconductor and the strained contact, whose strain energy is the learned potential's, at the chemical potentials given, which are in the middle of any range that is left free, and against the pure element for any added atoms. That with no reservoir has each cell at the potentials that favour it least, of those that the two crystals allow. A relaxation has settled once its forces are under 0.12 eV/Å and the next step promises under 0.03 eV, or once they are under 0.35 eV/Å and two steps have gained under 0.03 eV.", "check_against_measurements": {"summary": "This method failed its comparison with measurements on such contacts. Against published barriers of 12 compound contacts on Si and Ge, half of them sputtered nitrides and most with one reading, it was 0.30 eV off (root mean square). The difference between two contacts was 0.36 eV off, which is worse than the 0.26 eV of predicting none, and had the right sign in only 7 of 18 pairs that differ by 0.2 eV or more. Three of the nitrides, including the worst miss, had an amorphous layer at the interface, which the calculation lacks, but it fails without them too. SiGe and interface energies are unchecked. So these values are this method's, and aren't known to be a real contact's.", "properties": {}}, "notes": ["every interface is clean and at 0 K; the search lets the outer 3 to 4 Å of each crystal mix, which for a reactive metal can take up most or all of the contact, as that may be only 11 Å thick", "the search is short and can miss the lowest arrangement, and the barriers have no image lowering or band bending", "the k-mesh is shifted to leave out the zone's centre, so states at a band's very edge aren't sampled; a negative barrier means that the Fermi level lies in the band, and its size is rough", "VASP supplied the band edges' small steps from the k-mesh to the true extrema, and the spin–orbit shift", "SiGe is an ordered crystal, which stands for the alloy with equal parts"], "electron_barrier_eV": 0.65, "hole_barrier_eV": 0.39, "hse06_band_gap_eV": 1.03, "interface_energy_J_per_m2": 1.43, "interface_energy_with_no_reservoir_J_per_m2": 2.29, "values_are": "means over the cells", "cells_without_a_result": 0, "barrier_standard_error_eV": 0.1, "barrier_standard_error_is": "from the difference between a cell's two interfaces", "chemical_potentials_against_the_elements_eV": {"Si": 0.01, "Ge": 0.01, "Hf": -1.14, "C": -1.14}, "cells": [{"contact_face": "(111)", "contact_strains_percent": [1.4, -2.4], "area_angstrom2": 46.1, "formula": "C25Ge27Hf30Si24", "electron_barrier_eV": 0.67, "hole_barrier_eV": 0.37, "interface_energy_J_per_m2": 1.45, "rough_electron_barriers_at_the_semiconductors_upper_and_lower_faces_from_the_field_in_its_middle_eV": [0.59, 0.75], "depth_of_the_deepest_atom_whose_bonding_differs_from_the_bulks_angstrom": 5.5, "k_mesh": [6, 4, 1], "largest_force_eV_per_angstrom": 0.072, "relaxation_settled": true, "thickest_mixed_layer_angstrom": 0.0, "contact_atoms": 55, "contact_atoms_over_3.6_angstrom_from_the_semiconductors": 40, "structure_from_the_learned_potential": {"lattice_angstrom": [[3.921, 3.921, 0.0], [-7.841, 3.921, 0.0], [-1.98, 0.687, 38.388]], "species": ["Hf", "Hf", "Hf", "Hf", "Hf", "C", "C", "C", "C", "C", "Hf", "Hf", "Hf", "Hf", "Hf", "Si", "Si", "Ge", "Ge", "Ge", "Si", "Ge", "Ge", "Si", "Si", "Si", "Ge", "Ge", "Ge", "Si", "Si", "Si", "Ge", "Ge", "Ge", "Si", "Si", "Si", "Ge", "Ge", "Ge", "Si", "Si", "Si", "Ge", "Ge", "Ge", "Si", "Si", "Si", "Ge", "Ge", "Ge", "Si", "Si", "Si", "Ge", "Ge", "Ge", "Si", "Si", "Si", "Ge", "Ge", "Ge", "Ge", "Hf", "Hf", "Hf", "Hf", "Hf", "C", "C", "C", "C", "C", "Hf", "Hf", "Hf", "Hf", "Hf", "C", "C", "C", "C", "C", "Hf", "Hf", "Hf", "Hf", "Hf", "C", "C", "C", "C", "C", "Hf", "Hf", "Hf", "Hf", "Hf", "C", "C", "C", "C", "C"], "cartesian_positions_angstrom": [[-4.747, 4.123, -13.694], [-1.593, 4.887, -13.7], [-3.959, 7.259, -13.665], [0.76, 2.548, -13.651], [-2.365, 1.756, -13.672], [-2.142, 6.747, -12.259], [-0.552, 1.237, -12.225], [-2.88, 3.581, -12.273], [-5.263, 5.954, -12.219], [0.244, 4.376, -12.214], [-3.419, 5.386, -11.114], [-0.313, 6.211, -11.155], [2.058, 3.841, -10.989], [-1.075, 3.036, -11.01], [-6.597, 4.634, -11.011], [0.854, 2.82, -8.722], [-3.253, 6.791, -8.9], [-2.888, 2.082, -8.872], [-1.449, 4.993, -9.003], [-5.034, 5.113, -8.685], [-8.505, 4.968, -8.667], [-2.625, 7.222, -6.641], [-1.968, 3.616, -7.079], [-4.215, 3.974, -6.268], [-0.915, 0.355, -6.376], [0.497, 3.834, -6.318], [-3.921, 5.881, -4.852], [0.0, 1.96, -4.852], [-3.921, 1.96, -4.852], [-1.96, 1.96, -3.465], [-1.96, 5.881, -3.465], [1.96, 1.96, -3.465], [-1.96, 3.921, -2.079], [-5.881, 3.921, -2.079], [1.96, 3.921, -2.079], [0.0, 0.0, -0.693], [0.0, 3.921, -0.693], [-3.921, 3.921, -0.693], [0.0, 1.96, 0.693], [-3.921, 1.96, 0.693], [-3.921, 5.881, 0.693], [-1.96, 5.881, 2.079], [1.96, 1.96, 2.079], [-1.96, 1.96, 2.079], [-5.881, 3.921, 3.465], [1.96, 3.921, 3.465], [-1.96, 3.921, 3.465], [0.0, 3.921, 4.852], [-3.921, 3.921, 4.852], [0.0, 0.0, 4.852], [-3.887, 1.946, 6.238], [-3.958, 5.892, 6.232], [0.005, 1.96, 6.263], [-1.97, 5.896, 7.547], [-1.94, 1.896, 7.683], [1.951, 1.991, 7.692], [-1.995, 3.945, 8.896], [-5.878, 3.893, 8.974], [1.984, 3.897, 9.216], [-3.912, 3.944, 10.344], [-0.16, 4.076, 10.386], [-3.752, 7.716, 10.571], [-4.151, 2.091, 11.817], [-3.34, 5.702, 11.861], [-1.047, 2.658, 12.053], [1.241, 1.361, 12.074], [-4.848, 4.358, 14.053], [-4.038, 7.486, 14.061], [-1.678, 5.096, 14.092], [-2.49, 1.985, 14.172], [0.642, 2.76, 14.22], [-2.241, 6.937, 15.229], [-3.019, 3.799, 15.26], [-5.334, 6.134, 15.287], [0.107, 4.598, 15.326], [-0.652, 1.434, 15.328], [-3.532, 5.625, 16.703], [-4.326, 2.501, 16.722], [-6.661, 4.834, 16.731], [1.969, 4.063, 16.748], [-1.183, 3.285, 16.755], [-2.504, 1.959, 18.023], [0.64, 2.739, 18.025], [-4.847, 4.313, 18.014], [-1.716, 5.099, 18.017], [-4.061, 7.443, 18.018], [-2.239, 6.92, 19.382], [-3.025, 3.788, 19.386], [-0.668, 1.434, 19.39], [-5.374, 6.137, 19.384], [0.115, 4.572, 19.389], [-4.339, 2.47, 20.72], [-1.203, 3.253, 20.72], [-6.691, 4.822, 20.719], [-3.554, 5.606, 20.718], [1.934, 4.038, 20.721], [-4.086, 7.429, 22.052], [-4.871, 4.292, 22.051], [-2.514, 1.943, 22.058], [0.62, 2.729, 22.056], [-1.729, 5.078, 22.055], [-2.259, 6.903, 23.415], [-3.041, 3.763, 23.421], [-0.695, 1.416, 23.422], [-5.397, 6.119, 23.416], [0.09, 4.546, 23.421]]}, "structure_relaxed_in_r2scan": {"lattice_angstrom": [[3.921, 3.921, 0.0], [-7.841, 3.921, 0.0], [-2.028, 0.719, 38.375]], "species": ["Hf", "Hf", "Hf", "Hf", "Hf", "C", "C", "C", "C", "C", "Hf", "Hf", "Hf", "Hf", "Hf", "Si", "Si", "Ge", "Ge", "Ge", "Si", "Ge", "Ge", "Si", "Si", "Si", "Ge", "Ge", "Ge", "Si", "Si", "Si", "Ge", "Ge", "Ge", "Si", "Si", "Si", "Ge", "Ge", "Ge", "Si", "Si", "Si", "Ge", "Ge", "Ge", "Si", "Si", "Si", "Ge", "Ge", "Ge", "Si", "Si", "Si", "Ge", "Ge", "Ge", "Si", "Si", "Si", "Ge", "Ge", "Ge", "Ge", "Hf", "Hf", "Hf", "Hf", "Hf", "C", "C", "C", "C", "C", "Hf", "Hf", "Hf", "Hf", "Hf", "C", "C", "C", "C", "C", "Hf", "Hf", "Hf", "Hf", "Hf", "C", "C", "C", "C", "C", "Hf", "Hf", "Hf", "Hf", "Hf", "C", "C", "C", "C", "C"], "cartesian_positions_angstrom": [[-4.678, 4.092, -13.714], [-1.524, 4.853, -13.722], [-3.894, 7.221, -13.69], [0.83, 2.51, -13.674], [-2.3, 1.722, -13.694], [-2.066, 6.711, -12.261], [-0.48, 1.206, -12.245], [-2.816, 3.554, -12.302], [-5.191, 5.919, -12.239], [0.318, 4.35, -12.237], [-3.351, 5.343, -11.109], [-0.232, 6.179, -11.165], [2.15, 3.795, -10.981], [-0.993, 3.023, -11.037], [-6.53, 4.606, -11.014], [0.882, 2.819, -8.728], [-3.209, 6.78, -8.889], [-2.877, 2.525, -8.859], [-1.366, 5.008, -9.02], [-5.008, 5.101, -8.692], [-8.646, 5.105, -8.723], [-2.791, 7.269, -6.582], [-1.947, 3.881, -6.955], [-4.306, 3.972, -6.26], [-0.983, 0.5, -6.458], [0.501, 3.851, -6.274], [-3.921, 5.881, -4.852], [0.0, 1.96, -4.852], [-3.921, 1.96, -4.852], [-1.96, 1.96, -3.465], [-1.96, 5.881, -3.465], [1.96, 1.96, -3.465], [-1.96, 3.921, -2.079], [-5.881, 3.921, -2.079], [1.96, 3.921, -2.079], [0.0, 0.0, -0.693], [0.0, 3.921, -0.693], [-3.921, 3.921, -0.693], [0.0, 1.96, 0.693], [-3.921, 1.96, 0.693], [-3.921, 5.881, 0.693], [-1.96, 5.881, 2.079], [1.96, 1.96, 2.079], [-1.96, 1.96, 2.079], [-5.881, 3.921, 3.465], [1.96, 3.921, 3.465], [-1.96, 3.921, 3.465], [0.0, 3.921, 4.852], [-3.921, 3.921, 4.852], [0.0, 0.0, 4.852], [-3.89, 1.947, 6.232], [-3.963, 5.896, 6.229], [-0.001, 1.962, 6.262], [-1.971, 5.901, 7.531], [-1.951, 1.911, 7.678], [1.946, 1.999, 7.686], [-1.999, 3.964, 8.893], [-5.877, 3.896, 8.957], [1.978, 3.912, 9.219], [-3.918, 3.957, 10.342], [-0.171, 4.072, 10.395], [-3.759, 7.746, 10.543], [-4.065, 2.102, 11.831], [-3.376, 5.732, 11.857], [-1.045, 2.602, 12.033], [1.259, 1.404, 12.058], [-4.84, 4.331, 14.029], [-4.062, 7.466, 14.054], [-1.684, 5.082, 14.055], [-2.478, 1.955, 14.164], [0.653, 2.754, 14.227], [-2.244, 6.914, 15.21], [-3.017, 3.77, 15.242], [-5.333, 6.12, 15.27], [0.104, 4.582, 15.319], [-0.643, 1.425, 15.323], [-3.533, 5.613, 16.701], [-4.327, 2.484, 16.713], [-6.66, 4.814, 16.733], [1.96, 4.047, 16.757], [-1.186, 3.272, 16.757], [-2.5, 1.945, 18.012], [0.645, 2.73, 18.018], [-4.846, 4.302, 17.998], [-1.715, 5.085, 18.002], [-4.057, 7.431, 18.002], [-2.234, 6.908, 19.37], [-3.022, 3.778, 19.372], [-0.665, 1.423, 19.378], [-5.37, 6.124, 19.371], [0.118, 4.56, 19.378], [-4.329, 2.466, 20.702], [-1.193, 3.246, 20.707], [-6.682, 4.816, 20.703], [-3.544, 5.6, 20.699], [1.942, 4.032, 20.709], [-4.073, 7.422, 22.025], [-4.858, 4.284, 22.024], [-2.503, 1.934, 22.03], [0.63, 2.722, 22.026], [-1.718, 5.07, 22.03], [-2.242, 6.9, 23.391], [-3.025, 3.765, 23.4], [-0.678, 1.414, 23.406], [-5.38, 6.118, 23.398], [0.11, 4.545, 23.402]]}}, {"contact_face": "(110)", "contact_strains_percent": [3.5, -2.4], "area_angstrom2": 92.2, "formula": "C43Ge48Hf50Si54", "electron_barrier_eV": 0.63, "hole_barrier_eV": 0.41, "interface_energy_J_per_m2": 1.41, "rough_electron_barriers_at_the_semiconductors_upper_and_lower_faces_from_the_field_in_its_middle_eV": [0.44, 0.82], "k_mesh": [4, 2, 1], "largest_force_eV_per_angstrom": 0.039, "relaxation_settled": true, "thickest_mixed_layer_angstrom": 0.5, "contact_atoms": 93, "contact_atoms_over_3.6_angstrom_from_the_semiconductors": 52, "structure_from_the_learned_potential": {"lattice_angstrom": [[7.841, 0.0, 0.0], [0.0, 11.762, 0.0], [-0.056, -3.431, 36.686]], "species": ["Hf", "Hf", "Hf", "Hf", "Hf", "Hf", "C", "C", "C", "C", "C", "C", "Hf", "Hf", "Hf", "Hf", "Hf", "Hf", "C", "C", "C", "C", "C", "C", "Hf", "Hf", "Hf", "Hf", "Hf", "C", "Hf", "Si", "Si", "Si", "Si", "Si", "Si", "Ge", "Ge", "Ge", "Ge", "Ge", "Ge", "Si", "Si", "Si", "Si", "Si", "Si", "Ge", "Ge", "Ge", "Ge", "Ge", "Ge", "Si", "Si", "Si", "Si", "Si", "Si", "Ge", "Ge", "Ge", "Ge", "Ge", "Ge", "Si", "Si", "Si", "Si", "Si", "Si", "Ge", "Ge", "Ge", "Ge", "Ge", "Ge", "Si", "Si", "Si", "Si", "Si", "Si", "Ge", "Ge", "Ge", "Ge", "Ge", "Ge", "Si", "Si", "Si", "Si", "Si", "Si", "Ge", "Ge", "Ge", "Ge", "Ge", "Ge", "Si", "Si", "Si", "Si", "Si", "Si", "Ge", "Ge", "Ge", "Ge", "Ge", "Ge", "Si", "Si", "Si", "Si", "Si", "Si", "Ge", "Ge", "Ge", "Ge", "Ge", "Ge", "Si", "Si", "Hf", "Hf", "Si", "Si", "Si", "Si", "C", "C", "C", "C", "C", "Hf", "Hf", "Hf", "C", "Hf", "Hf", "Hf", "C", "C", "C", "C", "C", "C", "Hf", "Hf", "Hf", "Hf", "Hf", "Hf", "C", "C", "C", "C", "Hf", "C", "Hf", "C", "Hf", "Hf", "Hf", "Hf", "C", "C", "C", "C", "C", "C", "Hf", "Hf", "Hf", "Hf", "Hf", "Hf", "C", "C", "C", "C", "C", "C", "Hf", "Hf", "Hf", "Hf", "Hf", "Hf"], "cartesian_positions_angstrom": [[1.648, 7.194, -16.337], [4.261, 5.236, -16.34], [6.867, 9.144, -16.334], [1.644, 1.304, -16.347], [6.878, 3.258, -16.328], [4.262, 11.118, -16.316], [5.558, 7.196, -16.298], [2.958, 9.149, -16.302], [5.576, 1.292, -16.302], [2.932, 3.285, -16.309], [0.331, 5.239, -16.294], [0.341, 11.1, -16.297], [6.887, 6.19, -14.831], [1.645, 10.137, -14.832], [4.212, 2.319, -14.823], [6.878, 0.319, -14.809], [4.261, 8.187, -14.791], [1.659, 4.238, -14.724], [5.587, 4.229, -14.666], [0.355, 2.269, -14.648], [2.953, 0.338, -14.621], [5.556, 10.154, -14.592], [2.947, 6.21, -14.595], [0.339, 8.168, -14.59], [4.268, 5.136, -13.126], [1.736, 7.274, -13.121], [6.851, 3.126, -13.096], [1.68, 1.4, -13.119], [6.806, 9.139, -13.096], [2.946, 3.297, -13.074], [4.23, 11.155, -12.984], [7.717, 5.501, -12.388], [1.048, 10.624, -12.262], [4.404, 2.454, -12.138], [4.276, 8.18, -12.033], [6.932, 0.248, -12.039], [1.783, 4.088, -11.757], [4.003, 6.08, -10.575], [7.584, 2.097, -10.566], [0.048, 9.18, -10.351], [3.972, 10.132, -10.355], [0.11, 6.572, -10.243], [3.839, 1.181, -10.247], [1.784, 1.89, -9.191], [5.902, 6.012, -9.067], [2.103, 5.965, -9.067], [1.995, 9.763, -9.012], [5.938, 9.822, -9.001], [5.791, 1.884, -8.986], [1.959, 3.899, -7.77], [5.848, 3.957, -7.715], [1.865, 11.762, -7.66], [5.889, 7.88, -7.584], [2.047, 7.839, -7.572], [5.92, 11.745, -7.563], [3.878, -0.004, -6.273], [3.894, 3.923, -6.29], [3.962, 7.848, -6.19], [0.0, -0.004, -6.19], [-0.001, 3.92, -6.31], [0.037, 7.846, -6.239], [3.921, 1.96, -4.852], [3.921, 5.881, -4.852], [3.921, 9.802, -4.852], [0.0, 1.96, -4.852], [0.0, 5.881, -4.852], [0.0, 9.802, -4.852], [5.881, 9.802, -3.465], [5.881, 1.96, -3.465], [5.881, 5.881, -3.465], [1.96, 9.802, -3.465], [1.96, 1.96, -3.465], [1.96, 5.881, -3.465], [5.881, 0.0, -2.079], [5.881, 3.921, -2.079], [5.881, 7.841, -2.079], [1.96, 0.0, -2.079], [1.96, 3.921, -2.079], [1.96, 7.841, -2.079], [0.0, 7.841, -0.693], [0.0, 0.0, -0.693], [0.0, 3.921, -0.693], [3.921, 7.841, -0.693], [3.921, 0.0, -0.693], [3.921, 3.921, -0.693], [0.0, 9.802, 0.693], [0.0, 1.96, 0.693], [0.0, 5.881, 0.693], [3.921, 9.802, 0.693], [3.921, 1.96, 0.693], [3.921, 5.881, 0.693], [1.96, 5.881, 2.079], [1.96, 9.802, 2.079], [1.96, 1.96, 2.079], [5.881, 5.881, 2.079], [5.881, 9.802, 2.079], [5.881, 1.96, 2.079], [1.96, 7.841, 3.465], [1.96, 0.0, 3.465], [1.96, 3.921, 3.465], [5.881, 7.841, 3.465], [5.881, 0.0, 3.465], [5.881, 3.921, 3.465], [3.921, 3.921, 4.852], [3.921, 7.841, 4.852], [3.921, 0.0, 4.852], [7.841, 3.921, 4.852], [7.841, 7.841, 4.852], [7.841, 0.0, 4.852], [4.023, 5.856, 6.247], [3.903, 9.816, 6.221], [3.924, 1.936, 6.224], [7.841, 5.88, 6.293], [7.811, 9.772, 6.216], [7.778, 2.018, 6.266], [1.945, 2.026, 7.576], [5.85, 9.754, 7.61], [2.061, 5.815, 7.59], [1.921, 9.842, 7.586], [5.808, 1.981, 7.724], [5.917, 5.791, 7.806], [2.342, 7.777, 8.874], [1.388, 0.112, 8.873], [5.742, 11.682, 8.958], [2.564, 3.905, 8.968], [5.683, 7.91, 9.09], [5.186, 3.57, 9.508], [3.513, 11.685, 9.925], [0.179, 7.724, 9.96], [6.685, 5.613, 10.569], [1.694, 9.759, 10.598], [4.135, 7.492, 11.039], [1.483, 3.565, 11.084], [6.884, 0.073, 11.099], [4.209, 1.809, 11.138], [0.283, 4.722, 12.031], [0.24, 10.652, 12.05], [2.962, 8.673, 12.08], [5.517, 6.648, 12.142], [2.911, 2.77, 12.158], [1.594, 6.711, 12.177], [1.55, 0.858, 12.192], [6.831, 2.738, 12.219], [5.485, 0.846, 12.221], [6.82, 8.636, 12.223], [4.157, 4.73, 12.258], [4.213, 10.653, 12.332], [0.289, 7.682, 13.708], [5.496, 3.758, 13.741], [2.88, 5.704, 13.752], [2.886, 11.603, 13.758], [0.283, 1.8, 13.763], [5.528, 9.631, 13.776], [6.812, 5.698, 13.82], [1.592, 9.643, 13.835], [4.214, 7.678, 13.858], [1.59, 3.761, 13.894], [6.813, 11.591, 13.906], [4.202, 1.8, 13.921], [2.886, 8.661, 15.421], [0.292, 10.607, 15.431], [0.277, 4.738, 15.43], [5.521, 6.689, 15.425], [1.591, 6.701, 15.443], [2.887, 2.782, 15.46], [1.586, 0.814, 15.468], [5.508, 0.814, 15.463], [6.818, 2.784, 15.464], [6.822, 8.65, 15.464], [4.21, 4.745, 15.472], [4.199, 10.61, 15.497], [0.285, 7.672, 17.072], [0.277, 1.798, 17.082], [5.511, 9.632, 17.08], [2.893, 5.721, 17.073], [5.508, 3.759, 17.08], [2.892, 11.596, 17.085], [1.587, 3.762, 17.106], [1.59, 9.635, 17.092], [6.82, 5.721, 17.09], [4.199, 1.798, 17.114], [6.82, 11.601, 17.111], [4.204, 7.676, 17.094], [5.509, 6.696, 18.741], [5.508, 0.816, 18.741], [2.899, 8.652, 18.732], [0.279, 4.74, 18.746], [2.89, 2.783, 18.746], [0.282, 10.611, 18.731], [6.814, 2.782, 18.694], [6.817, 8.654, 18.697], [4.205, 4.745, 18.701], [1.583, 0.822, 18.718], [4.203, 10.617, 18.705], [1.594, 6.7, 18.688]]}, "structure_relaxed_in_r2scan": {"lattice_angstrom": [[7.841, 0.0, 0.0], [0.0, 11.762, 0.0], [-0.055, -3.469, 36.736]], "species": ["Hf", "Hf", "Hf", "Hf", "Hf", "Hf", "C", "C", "C", "C", "C", "C", "Hf", "Hf", "Hf", "Hf", "Hf", "Hf", "C", "C", "C", "C", "C", "C", "Hf", "Hf", "Hf", "Hf", "Hf", "C", "Hf", "Si", "Si", "Si", "Si", "Si", "Si", "Ge", "Ge", "Ge", "Ge", "Ge", "Ge", "Si", "Si", "Si", "Si", "Si", "Si", "Ge", "Ge", "Ge", "Ge", "Ge", "Ge", "Si", "Si", "Si", "Si", "Si", "Si", "Ge", "Ge", "Ge", "Ge", "Ge", "Ge", "Si", "Si", "Si", "Si", "Si", "Si", "Ge", "Ge", "Ge", "Ge", "Ge", "Ge", "Si", "Si", "Si", "Si", "Si", "Si", "Ge", "Ge", "Ge", "Ge", "Ge", "Ge", "Si", "Si", "Si", "Si", "Si", "Si", "Ge", "Ge", "Ge", "Ge", "Ge", "Ge", "Si", "Si", "Si", "Si", "Si", "Si", "Ge", "Ge", "Ge", "Ge", "Ge", "Ge", "Si", "Si", "Si", "Si", "Si", "Si", "Ge", "Ge", "Ge", "Ge", "Ge", "Ge", "Si", "Si", "Hf", "Hf", "Si", "Si", "Si", "Si", "C", "C", "C", "C", "C", "Hf", "Hf", "Hf", "C", "Hf", "Hf", "Hf", "C", "C", "C", "C", "C", "C", "Hf", "Hf", "Hf", "Hf", "Hf", "Hf", "C", "C", "C", "C", "Hf", "C", "Hf", "C", "Hf", "Hf", "Hf", "Hf", "C", "C", "C", "C", "C", "C", "Hf", "Hf", "Hf", "Hf", "Hf", "Hf", "C", "C", "C", "C", "C", "C", "Hf", "Hf", "Hf", "Hf", "Hf", "Hf"], "cartesian_positions_angstrom": [[1.644, 7.22, -16.381], [4.267, 5.266, -16.382], [6.859, 9.165, -16.389], [1.639, 1.334, -16.402], [6.869, 3.285, -16.351], [4.251, 11.154, -16.367], [5.556, 7.22, -16.333], [2.955, 9.182, -16.35], [5.577, 1.319, -16.337], [2.931, 3.31, -16.354], [0.324, 5.272, -16.32], [0.343, 11.134, -16.339], [6.879, 6.195, -14.835], [1.647, 10.162, -14.869], [4.201, 2.365, -14.842], [6.873, 0.347, -14.848], [4.254, 8.214, -14.82], [1.674, 4.259, -14.767], [5.582, 4.263, -14.673], [0.351, 2.297, -14.693], [2.954, 0.353, -14.647], [5.561, 10.174, -14.634], [2.936, 6.253, -14.61], [0.325, 8.202, -14.637], [4.22, 5.17, -13.137], [1.746, 7.412, -13.165], [6.865, 3.103, -13.104], [1.685, 1.393, -13.172], [6.813, 9.17, -13.156], [2.948, 3.287, -13.127], [4.23, 11.119, -12.992], [7.874, 5.496, -12.433], [1.068, 10.588, -12.237], [4.395, 2.457, -12.139], [4.398, 8.174, -12.05], [6.974, 0.261, -12.097], [1.748, 3.924, -11.736], [4.098, 6.148, -10.56], [7.461, 2.068, -10.519], [0.086, 9.146, -10.346], [3.948, 10.161, -10.345], [0.142, 6.55, -10.265], [3.8, 1.183, -10.233], [1.724, 1.88, -9.192], [5.942, 5.99, -9.041], [2.145, 5.962, -9.098], [1.998, 9.763, -8.964], [5.934, 9.809, -9.022], [5.728, 1.859, -8.911], [1.97, 3.901, -7.784], [5.841, 3.946, -7.686], [1.849, 11.772, -7.64], [5.91, 7.874, -7.585], [2.059, 7.819, -7.57], [5.905, 11.71, -7.54], [3.866, -0.016, -6.259], [3.887, 3.927, -6.279], [3.974, 7.847, -6.189], [-0.011, -0.009, -6.174], [0.009, 3.917, -6.312], [0.05, 7.849, -6.234], [3.921, 1.96, -4.852], [3.921, 5.881, -4.852], [3.921, 9.802, -4.852], [0.0, 1.96, -4.852], [0.0, 5.881, -4.852], [0.0, 9.802, -4.852], [5.881, 9.802, -3.465], [5.881, 1.96, -3.465], [5.881, 5.881, -3.465], [1.96, 9.802, -3.465], [1.96, 1.96, -3.465], [1.96, 5.881, -3.465], [5.881, 0.0, -2.079], [5.881, 3.921, -2.079], [5.881, 7.841, -2.079], [1.96, 0.0, -2.079], [1.96, 3.921, -2.079], [1.96, 7.841, -2.079], [0.0, 7.841, -0.693], [0.0, 0.0, -0.693], [0.0, 3.921, -0.693], [3.921, 7.841, -0.693], [3.921, 0.0, -0.693], [3.921, 3.921, -0.693], [0.0, 9.802, 0.693], [0.0, 1.96, 0.693], [0.0, 5.881, 0.693], [3.921, 9.802, 0.693], [3.921, 1.96, 0.693], [3.921, 5.881, 0.693], [1.96, 5.881, 2.079], [1.96, 9.802, 2.079], [1.96, 1.96, 2.079], [5.881, 5.881, 2.079], [5.881, 9.802, 2.079], [5.881, 1.96, 2.079], [1.96, 7.841, 3.465], [1.96, 0.0, 3.465], [1.96, 3.921, 3.465], [5.881, 7.841, 3.465], [5.881, 0.0, 3.465], [5.881, 3.921, 3.465], [3.921, 3.921, 4.852], [3.921, 7.841, 4.852], [3.921, 0.0, 4.852], [7.841, 3.921, 4.852], [7.841, 7.841, 4.852], [7.841, 0.0, 4.852], [4.059, 5.859, 6.258], [3.893, 9.816, 6.227], [3.925, 1.938, 6.225], [7.848, 5.885, 6.277], [7.814, 9.774, 6.211], [7.773, 2.024, 6.27], [1.947, 2.026, 7.562], [5.854, 9.759, 7.598], [2.066, 5.834, 7.559], [1.91, 9.856, 7.577], [5.804, 1.979, 7.741], [5.964, 5.832, 7.821], [2.352, 7.79, 8.857], [1.388, 0.129, 8.877], [5.771, 11.667, 8.966], [2.519, 3.921, 8.965], [5.671, 7.935, 9.127], [5.116, 3.56, 9.537], [3.523, 11.662, 9.904], [0.184, 7.698, 9.959], [6.683, 5.606, 10.573], [1.676, 9.745, 10.594], [4.073, 7.412, 11.044], [1.462, 3.506, 11.086], [6.923, 0.117, 11.083], [4.198, 1.79, 11.108], [0.296, 4.71, 12.029], [0.222, 10.657, 12.068], [2.952, 8.661, 12.092], [5.502, 6.664, 12.159], [2.927, 2.759, 12.165], [1.592, 6.699, 12.204], [1.527, 0.864, 12.198], [6.848, 2.719, 12.232], [5.479, 0.832, 12.219], [6.823, 8.611, 12.244], [4.145, 4.74, 12.28], [4.218, 10.65, 12.346], [0.29, 7.68, 13.729], [5.497, 3.755, 13.756], [2.872, 5.692, 13.776], [2.895, 11.589, 13.768], [0.281, 1.797, 13.785], [5.524, 9.628, 13.798], [6.8, 5.684, 13.831], [1.592, 9.632, 13.851], [4.232, 7.68, 13.88], [1.591, 3.76, 13.926], [6.806, 11.566, 13.933], [4.197, 1.795, 13.926], [2.881, 8.655, 15.436], [0.286, 10.61, 15.436], [0.283, 4.729, 15.441], [5.517, 6.683, 15.44], [1.592, 6.695, 15.464], [2.882, 2.77, 15.472], [1.584, 0.81, 15.496], [5.514, 0.816, 15.474], [6.814, 2.77, 15.492], [6.822, 8.642, 15.488], [4.209, 4.738, 15.502], [4.197, 10.601, 15.516], [0.282, 7.669, 17.087], [0.276, 1.79, 17.101], [5.512, 9.627, 17.091], [2.894, 5.714, 17.086], [5.508, 3.749, 17.095], [2.89, 11.595, 17.096], [1.588, 3.753, 17.121], [1.59, 9.622, 17.107], [6.818, 5.713, 17.102], [4.202, 1.79, 17.126], [6.817, 11.594, 17.136], [4.2, 7.666, 17.108], [5.511, 6.692, 18.748], [5.504, 0.808, 18.75], [2.896, 8.651, 18.737], [0.281, 4.729, 18.755], [2.891, 2.769, 18.759], [0.284, 10.613, 18.742], [6.816, 2.772, 18.718], [6.804, 8.644, 18.706], [4.205, 4.734, 18.722], [1.585, 0.812, 18.732], [4.2, 10.618, 18.723], [1.59, 6.688, 18.699]]}}], "notes_on_the_results": {"notes": ["the search could add or remove atoms at the chemical potentials given, as if from a reservoir, and the interface energy includes what that gained; had the two crystals been their only source, with pure elements left over, the same cells would give 2.29 J/m², or less if those elements reacted in turn"]}, "run_times": ["structure search with the learned potential PET-MAD, 5 runs (106 to 195 atoms): 359 to 1,016 s each on 16 vCPUs (AMD EPYC).", "r²SCAN relaxation in our DFT code, 2 runs (106 to 195 atoms): 180 to 344 s each on 16 vCPUs (AMD EPYC).", "r²SCAN single point in our DFT code (106 atoms): 577 s on 16 vCPUs (AMD EPYC).", "r²SCAN single point in our DFT code (195 atoms): 674 s on 16 vCPUs (Intel Xeon)."]}